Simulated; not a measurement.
{"formula": "BaCa2MoN4", "space_group": "Pbca", "property": "band gap under pressure", "method": {"name": "r²SCAN, from cells of slightly less and more volume with the shape and atoms relaxed, at 0 K", "program": "dft", "known_error": "In our tests of r²SCAN on nine mostly stiff crystals without moments, the gap's dE/d ln V was on average 1.0 eV from the measured one and its dE/dP 7 meV per GPa, though a soft crystal's error per GPa can be many times that."}, "notes": ["The remaining notes are on the crystal's structure and ground state.", "The gap in r²SCAN is typically 20 to 30% too narrow, by our tests."], "values": {"gap_slope_with_pressure_meV_per_GPa": 22.4, "gap_slope_with_log_volume_eV": -1.64, "least_direct_gap_slope_with_log_volume_eV": -2.06, "hydrostatic_bulk_modulus_GPa": 73.4}, "structure": {"cell": {"a": 9.338, "b": 11.637, "c": 10.198}, "sites": [["Ba", "8c", 0.1813, 0.1217, 0.2384], ["Ca", "8c", 0.0326, 0.1034, 0.6224], ["Ca", "8c", 0.1238, 0.6322, 0.5391], ["Mo", "8c", 0.1985, 0.1114, 0.9023], ["N", "8c", 0.0595, 0.009, 0.8444], ["N", "8c", 0.1115, 0.2314, 0.9944], ["N", "8c", 0.1789, 0.528, 0.01], ["N", "8c", 0.1988, 0.6669, 0.7604]], "relaxed_in": "r²SCAN", "starting_structure": "a guess, made by putting other elements into another crystal's structure, and relaxing or resizing it with learned potentials"}, "ground_state": {"method": "r²SCAN", "program": "dft", "energy_above_hull_meV_per_atom": 0, "band_gap_eV": 2.73, "magnetic_order": "none"}, "notes_on_the_results": {"notes": ["With 2% less and more volume (steps of 0.02 in ln V), and the shape and atoms relaxed, the pressure changes by +1.54 and −1.40 GPa, which is a bulk modulus of 73.4 GPa. Each 1% of volume changes a by 0.36%, b by 0.37% and c by 0.26%.", "The r²SCAN gap changes by +33 meV when squeezed and by −33 meV when stretched, so dE/d ln V is −1.64 eV and dE/dP is 22.4 meV per GPa.", "The least direct gap changes by +43 meV when squeezed and by −40 meV when stretched, so its dE/d ln V is −2.06 eV and its dE/dP is 28.1 meV per GPa."]}, "run_times": {"this_property": ["r²SCAN relaxation in a fixed cell, 6 runs (64 atoms, 36 k-points): from 30 s (1 step) to 2.6 min (6 steps) on 16 vCPUs (Intel Xeon), summing to 8.5 min.", "r²SCAN single point with band energies, 3 runs (64 atoms): from 47 s (12 k-points, bands at 21 k-points) to 2.0 min (8 k-points, bands at 64 k-points) on 16 vCPUs (Intel Xeon), summing to 3.9 min.", "Together these used 3.3 vCPU-hours."]}}